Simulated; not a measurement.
{"series": "recombinative desorption, as the site changes (reaction: Cl* + H* → HCl(g); crystal: Ge; face: (001)-2×1; cover of the other sites: H; strain: strained by −3.0% in its plane)", "what_changes": "the site", "about": "These values are gathered from the members' own records, and the series may have further members that aren't given here. A pair of members is compared in the methods that have both. The methods disagree on it if two put it in opposite orders, each by more than any stated margin, and it's otherwise too close to tell if one is within that margin. Signs are counted likewise. A percentage is null where the mean size is within the margin. Agreement between methods doesn't show that they're right.", "quantities": [{"quantity": "the barrier from the lowest earlier minimum on the surface to the saddle, in eV"}, {"quantity": "the largest rise on the whole way from the reactants to the products, any desorption included, in eV"}, {"quantity": "the reaction energy, in eV", "methods_and_checks": ["Plane-wave PAW DFT on slabs in the DFT code, with no zero-point terms. A learned potential proposed the structures, r²SCAN+rVV10 converged them, and any other method is a single point on those. This sort of step missed our check against measurements. Against 6 measured barriers to the desorption of H₂ from Si, Ge and diamond, and of HCl and HBr from Ge, with zero-point terms added and the lowest of our mechanisms for each, r²SCAN+rVV10 was off by 0.33 eV on average (15% of their mean size), and too high in 4. On the same structures the error was 0.34 eV (15%) in HSE06-D3(BJ), 0.43 eV (19%) in rev-vdW-DF2, 0.49 eV (21%) in RPBE. Of 8 differences over 0.3 eV between those cases, r²SCAN+rVV10 had the right sign in 8, and was off by 0.63 eV (39%) on average. Most of the references rest on desorption peaks with an assumed prefactor, and are uncertain by about 15%. The largest misses, on diamond, are each for one mechanism. RPBE has no dispersion term, so can put a state that dispersion binds, as it does a large adsorbed molecule, far too high. The methods' agreement is therefore also counted without it. A value “on a cluster” is a hybrid's on the slab, corrected to the named method on a cluster that is cut from it, and so isn't independent of that hybrid's."], "members": [{"member": "at neighbouring atoms of two dimers in one row (Ge–Cl and Ge–H)", "note": "Its own record lists a doubt.", "r²SCAN+rVV10": 2.35, "HSE06-D3(BJ)": 2.35, "rev-vdW-DF2": 1.9, "RPBE": 1.62, "ωB97M-V on a cluster": 2.44}, {"member": "at the two atoms of one dimer (Ge–Cl and Ge–H)", "r²SCAN+rVV10": 2.09, "HSE06-D3(BJ)": 2.07, "rev-vdW-DF2": 1.67, "RPBE": 1.37, "ωB97M-V on a cluster": 2.13}, {"member": "with both atoms from the first of two neighbouring top atoms that aren't dimerised (GeH–Cl and GeH–H)", "r²SCAN+rVV10": 1.42, "CCSD(T) on a cluster": 1.55, "HSE06-D3(BJ)": 1.44, "rev-vdW-DF2": 1.1, "RPBE": 0.74, "ωB97M-V": 1.55}, {"member": "with one atom from each of two neighbouring top atoms that aren't dimerised (GeH–Cl and GeH–H)", "r²SCAN+rVV10": 0.51, "HSE06-D3(BJ)": 0.53, "rev-vdW-DF2": 0.45, "RPBE": 0.05, "ωB97M-V on a cluster": 0.55}], "agreement": {"margin": 0.03, "all methods but RPBE and ωB97M-V on a cluster and CCSD(T) on a cluster": {"on_each_member's_sign": {"agree": 4, "disagree": 0}, "on_each_pair's_order": {"agree": 6, "disagree": 0}}, "all methods": {"on_each_member's_sign": {"agree": 4, "disagree": 0}, "on_each_pair's_order": {"agree": 6, "disagree": 0}}, "HSE06-D3(BJ) against r²SCAN+rVV10": {"on_each_member's_sign": {"agree": 4, "disagree": 0}, "on_each_pair's_order": {"agree": 6, "disagree": 0}, "mean_difference": 0.005, "mean_absolute_difference_as_percent_of_the_mean_size": 0.9, "mean_absolute_difference_in_changes_between_members_as_percent_of_their_mean_size": 2.3}, "rev-vdW-DF2 against r²SCAN+rVV10": {"on_each_member's_sign": {"agree": 4, "disagree": 0}, "on_each_pair's_order": {"agree": 6, "disagree": 0}, "mean_difference": -0.312, "mean_absolute_difference_as_percent_of_the_mean_size": 19.6, "mean_absolute_difference_in_changes_between_members_as_percent_of_their_mean_size": 20.5}, "RPBE against r²SCAN+rVV10": {"on_each_member's_sign": {"agree": 4, "disagree": 0}, "on_each_pair's_order": {"agree": 6, "disagree": 0}, "mean_difference": -0.647, "mean_absolute_difference_as_percent_of_the_mean_size": 40.7, "mean_absolute_difference_in_changes_between_members_as_percent_of_their_mean_size": 13.7}, "ωB97M-V on a cluster against r²SCAN+rVV10": {"on_each_member's_sign": {"agree": 3, "disagree": 0}, "on_each_pair's_order": {"agree": 3, "disagree": 0}, "mean_difference": 0.0567, "mean_absolute_difference_as_percent_of_the_mean_size": 3.4, "mean_absolute_difference_in_changes_between_members_as_percent_of_their_mean_size": 2.7}}}]}